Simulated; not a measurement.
{"formula": "YCu2In", "space_group": "Fm-3m", "property": "surface energy and work function", "of": {"face": "(1 1 1)", "terminations": ["Cu, with In at 0.95 Å beneath it as cut", "Y, with Cu at 0.95 Å beneath it as cut"]}, "method": {"name": "r²SCAN on a slab", "program": "dft", "known_error": "In our r²SCAN tests, work functions were 0.2 eV too low on average and up to 0.7 (37 faces of 16 crystals), and five elements' mean surface energies within 21% of measurement; compounds' are untested."}, "notes": ["The surface stress is rough: in our test on one face of a metal, it went from 0.8 to 1.9 N/m with the mesh and the thickness.", "The cut breaks 21.2 Y–Cu (2.86 Å), 15.9 Cu–Cu (3.30 Å), 15.9 Y–In (3.30 Å) and 10.6 Cu–In (2.86 Å) bonds per nm², for the two new faces together.", "The slab's two sides differ, so its energy and stress are their means, and any pair of numbers is in the order of the terminations.", "The slab is bare and stoichiometric. A learned potential (PET-OMat) chose its cut and starting positions, from which r²SCAN relaxed it, with its middle held. A reconstruction may have been missed, and no other thickness was tried."], "caution": "Some of these results are doubtful; see the notes after them.", "values": {"mean_surface_energy_J_per_m2": 1.33, "work_function_eV": [4.11, 2.61], "mean_tensile_surface_stress_averaged_over_directions_N_per_m": 3.0, "outer_atoms_move_out_from_slab_middle_A": [{"Cu": -0.18}, {"Y": -0.04}]}, "structure": {"cell": {"a": 6.596}, "sites": [["Y", "4a", 0, 0, 0], ["Cu", "8c", 0.25, 0.25, 0.25], ["In", "4b", 0.5, 0.5, 0.5]], "relaxed_in": "r²SCAN", "starting_structure": "a measured one from the Crystallography Open Database", "slab": {"atoms": 16, "thickness_A": 15.2, "surface_cell": {"a": 4.66, "b": 4.66, "gamma": 120.0}}}, "ground_state": {"method": "r²SCAN", "program": "dft", "energy_above_hull_meV_per_atom": 42, "magnetic_order": "none"}, "notes_on_the_results": {"notes": ["Relaxing moves Cu atoms by up to 1.2 Å, so the values are of a face that has rearranged, and may no longer end as it was cut."]}, "run_times": {"this_property": ["The learned potential PET-OMat, first guess at the structure, which DFT may not use (4 atoms): 7 s on 4 vCPUs (Intel Xeon).", "The learned potential PET-OMat, screening and relaxations of candidate slabs, 3 runs (at most 112 atoms): from 35 s (1 face) to 2.4 min (8 faces) on 16 vCPUs (AMD EPYC), summing to 3.6 min.", "r²SCAN relaxation in a fixed cell, 3 runs (cell with vacuum): from 25 s (16 atoms, 64 k-points, 5 steps) to 89 s (40 atoms, 36 k-points, 5 steps) on 16 vCPUs (Intel Xeon), summing to 2.6 min.", "r²SCAN single point, 3 runs (cell with vacuum): from 24 s (16 atoms, 144 k-points) to 78 s (40 atoms, 81 k-points) on 16 vCPUs (Intel Xeon), summing to 2.4 min.", "r²SCAN single point, 3 runs: from 52 s (4 atoms, 2,592 k-points) to 1.9 min (4 atoms, 3,024 k-points) on 4 vCPUs (Intel Xeon), summing to 4.4 min.", "Together these used 2.6 vCPU-hours.", "These runs were for 3 cuts of its faces together."]}}